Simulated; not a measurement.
{"formula": "CaYCuTeSe2", "space_group": "Cmcm", "property": "point defect", "of": {"defect": "Te vacancy"}, "method": {"name": "DD-RSH-CAM supercell at one k-point, with the atoms held where r²SCAN+rVV10 left them after a search in PBEsol, and corrected for its size", "program": "VASP 6.6.1, with our DFT code for the band gap and the permittivities, our DFT code for the step to the valence-band top, and pydefect 0.10.1 for the correction", "known_error": "Seven anion vacancies' levels were 0.2 eV from measured ones on average. Any check of this hybrid's levels against measurement, here or in the notes, used r²SCAN's step from the supercell's highest filled level to the valence-band top. None was repeated with the hybrid's own step, which is used here. That step is calculated in our DFT code, and is taken to be the same in VASP."}, "notes": ["Charges from +2 to 0 were calculated, in a supercell of 60 atoms whose images lie 11.1 Å apart. There, at one mean-value k-point, away from Γ, VASP relaxed six defect structures with PBEsol, and then, with r²SCAN+rVV10, the best at each charge that the defect held. A relaxation stops, often at its first step in the second functional, once it is predicted to gain under 4 meV more in the first or 8 meV in the second, and that gain is counted. One that runs out of steps may have up to 50 meV left. The size correction (after Kumagai and Oba) uses a static permittivity of 13.1 to 17.3 by axis.", "The remaining notes are on the crystal's structure and ground state.", "r²SCAN+rVV10 puts Cu's and Ag's filled d levels too high, so such a compound's gap is typically 0.6 to 1.1 eV too narrow, and can close."], "caution": "Some of these results are doubtful; see the notes after them.", "values": {"host_band_gap_eV": 1.74, "stable_charges": [2, 0], "further_charges_may_be_stable": true, "transition_levels": [{"charges": "+2/0", "above_valence_band_eV": 0.69, "below_conduction_band_eV": 1.06}]}, "structure": {"cell": {"a": 4.034, "b": 13.549, "c": 11.07}, "sites": [["Ca", "4c", 0, 0.2187, 0.25], ["Y", "4a", 0, 0, 0], ["Cu", "4c", 0, 0.5242, 0.25], ["Te", "4c", 0, 0.9013, 0.25], ["Se", "8f", 0, 0.3648, 0.5766]], "relaxed_in": "r²SCAN+rVV10", "starting_structure": "a calculated one from the Open Quantum Materials Database"}, "ground_state": {"method": "r²SCAN+rVV10", "program": "our DFT code", "energy_above_hull_meV_per_atom": 41, "magnetic_order": "none"}, "notes_on_the_results": {"notes": ["VASP then ran DD-RSH-CAM on three of the defect's structures and on the perfect cell, with the atoms held. Those are the states that were stable in r²SCAN or might become so, and the hybrid hasn't tested any other charge. The valence-band top is the perfect cell's highest level, moved by DD-RSH-CAM's own step from its k-point to the true top, and the gap of 1.7 eV is DD-RSH-CAM's by our DFT code. These values leave out spin–orbit coupling, which narrows the ground state's gap by 0.07 eV. The step from the perfect cell's highest filled level to the valence-band top is 0.41 eV, by two DD-RSH-CAM runs in our DFT code on r²SCAN+rVV10's structures: the perfect supercell at its one k-point, and the crystal's own cell on a k-mesh. Having only one k-point shifts that level, usually downwards through the exact exchange, and counting the step from it cancels that error. DD-RSH-CAM's share of exact exchange falls from 100% at short range to 14% at long range, which is the inverse of the crystal's electronic permittivity, and is half way between at 0.4 Å. In our tests DD-RSH-CAM gives Cu₂O its measured gap, but makes those of CuCl, CuBr and CuI 0.5 to 0.8 eV too wide.", "As the Fermi level rises through the gap, the defect's charge goes from +2 to 0. (+2/0) lies 0.69 eV above the valence-band top and 1.06 eV below the conduction-band bottom. It takes more than one electron at once, but there the charge +1 lies 0.05 eV higher, so near that a negative U isn't shown. No negative state was found to be stable in the gap.", "Counting from the valence-band top, the study from r²SCAN+rVV10's energies, in HSE06's gap of 1.5 eV, has (+2/0) at 0.41 eV. That puts (+2/0) 1.05 eV below HSE06's conduction-band bottom.", "At a charge of +2, its 2 nearest Cu (at first 2.62 Å away) move about 0.3 Å outwards, and its 2 nearest Y (at first 3.07 Å away) move about 0.1 Å outwards. At a charge of 0, its 2 nearest Cu (at first 2.62 Å away) move about 0.65 Å inwards, and its 2 nearest Y (at first 3.07 Å away) move by under 0.05 Å on average.", "No run was made at a negative charge, since the search stops where PBEsol shows no level of the defect's own for more electrons, so such a state isn't ruled out."]}, "run_times": {"this_property": ["Our DFT code, r²SCAN DFPT permittivity and Born charges with their ground state (12 atoms, 96 k-points, further k-points of its own for the field's response): 83 s on 16 vCPUs (AMD EPYC).", "Our DFT code, RPA@r²SCAN dielectric matrix at one q-point with its ground state (12 atoms, 3 k-points, 1,262 empty bands, 150 eV screening cutoff): 30 s on 16 vCPUs (AMD EPYC).", "Our DFT code, DD-RSH-CAM single point (12 atoms, 81 k-points): 2.2 min on 16 vCPUs (AMD EPYC).", "Our DFT code, DD-RSH-CAM's screened stand-in single point with band energies (12 atoms, 81 k-points, bands at 1 k-point): 2.5 min on 16 vCPUs (AMD EPYC).", "Our DFT code, r²SCAN single point, 2 runs (12 atoms): 12 s (40 k-points) and 36 s (144 k-points) on 4 vCPUs (AMD EPYC).", "Our DFT code, r²SCAN single point with band energies, 2 runs (12 atoms, 40 k-points): 16 s (bands at 4 k-points) and 27 s (bands at 52 k-points) on 4 vCPUs (AMD EPYC).", "Our DFT code, HSE06 single point with band energies (12 atoms, 81 k-points, bands at 1 k-point): 2.6 min on 16 vCPUs (AMD EPYC).", "Our DFT code, r²SCAN single point with band energies (12 atoms, 96 k-points, bands at 4 k-points): 21 s on 4 vCPUs (Intel Xeon).", "Our DFT code, r²SCAN DFPT Γ-point phonons, permittivity and Born charges with their ground state (12 atoms, 96 k-points, further k-points of its own for the field's response): 2.7 min on 16 vCPUs (Intel Xeon).", "pydefect, finite-size charge corrections, 8 runs: 2 to 4 s each on 4 vCPUs, summing to 21 s.", "Our DFT code, DD-RSH-CAM single point of the perfect supercell for the step to the valence-band top (60 atoms, 1 k-point): 31 s on 16 vCPUs (Intel Xeon).", "Our DFT code, DD-RSH-CAM single point with band edges for the step to the valence-band top (12 atoms, 84 k-points): 30 s on 16 vCPUs (Intel Xeon).", "Its runs, timed or not, include those on the perfect crystal, and the semilocal search for the defect's structures."]}}